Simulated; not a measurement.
{"formula": "V6Fe5Ni", "space_group": "Immm", "property": "magnetocrystalline anisotropy and orbital moments", "method": {"name": "r²SCAN with spin–orbit coupling, in the projected form, by second variation, summed by tetrahedra, without the spins' canting", "program": "dft", "known_error": "On 20 ferromagnetic metals in our tests, given their measured structures and orders, it had the measured easy direction for 16 and the anisotropy constant within a factor of two for 10, but another order can reverse its sign. r²SCAN has no unique form for spins that can tilt. On 60 random magnets with small cells, in the DFT code but with smearing, older PAW data and coarser k-meshes, the spin–orbit part in its multicollinear form, which we trust less, differed from the projected form's by a median of 21%, and had the other sign for 6."}, "notes": ["The anisotropy is for 0 K, and includes the dipolar energy. We haven't tested the orbital moments against measurements.", "The remaining notes are on the crystal's structure and ground state.", "r²SCAN puts the magnetic metals Cr, Fe and Co too low in energy beside many of their compounds, so one that has been made can seem unstable, most of all where that element is among its competing phases.", "r²SCAN can give a metal moments that are too large, or that the real one lacks, and can choose the wrong order."], "caution": "Some of these results are doubtful; see the notes after them.", "values": {"anisotropy_constant_MJ_per_m3": 0.038, "anisotropy_energy_meV_per_magnetic_atom": 0.003, "easy_axis": "c", "hard_axis": "b", "direction_is_clear_of_the_k_point_error": false, "spin_magnetisation_T": 0.08, "orbital_moments_μB": {"spins along c": {"V1": -0.016, "V2": -0.027, "Fe1": 0.036, "Fe2": 0.043, "Fe3": 0.041, "Ni": 0.028}, "spins along a": {"V1": -0.027, "V2": -0.02, "Fe1": 0.038, "Fe2": 0.042, "Fe3": 0.04, "Ni": 0.028}}}, "structure": {"cell": {"a": 4.14, "b": 5.875, "c": 12.442}, "sites": [["V", "4g", 0, 0.2468, 0], ["V", "8l", 0, 0.2506, 0.3326], ["Fe", "2b", 0, 0.5, 0.5], ["Fe", "4i", 0, 0, 0.1672], ["Fe", "4j", 0.5, 0, 0.3379], ["Ni", "2c", 0.5, 0.5, 0]], "relaxed_in": "r²SCAN", "starting_structure": "a calculated one from the Alexandria database"}, "ground_state": {"method": "r²SCAN", "program": "dft", "energy_above_hull_meV_per_atom": 85, "magnetic_order": "ferrimagnetic"}, "notes_on_the_results": {"notes": ["In the calculated order, spins are opposed in all of the Fe3–V1 pairs at 2.51 Å and in all of the Fe1–V1 pairs at 2.53 Å. An element's sites are numbered as they come in the structure. The real crystal's pattern can be another.", "Spin–orbit coupling is added to the collinear state by second variation. In r²SCAN the spin moments within atomic spheres are V1 −1.39, V2 −1.41, Fe1 2.39, Fe2 2.46, Fe3 2.41, Ni −0.52 μB. The magnetic atoms are taken to be those of V1, V2, Fe1, Fe2, Fe3 and Ni.", "The easiest direction comes out as c. Spins along a cost 0.0030 meV per magnetic atom more, and along b, the hardest, 0.0044. The barrier between the first two is K = 0.0384 MJ/m³, to within about 0.0237 from the k-points and how they are summed. K is too near its error, so which direction is easier isn't settled.", "In meV per magnetic atom, the energy along a less that along c is made of +0.0072 from spin–orbit coupling in second variation with smearing, −0.0037 from removing the smearing and −0.0005 from the dipolar fields between the atoms (without a sample's shape). Half the change in each element's spin–orbit energy is V +0.0030, Fe +0.0057, Ni −0.0016. That splits what two elements cause together equally between them, and would add up to the first part if second order were exact. The shares leave out what removing the smearing adds, so they are at best a rough guide to which element causes the anisotropy.", "Orbital moments are means over a site's atoms, projected on orthogonalised (Löwdin) atomic orbitals, in second variation, and positive where parallel to the atom's spin.", "The anisotropy field 2|K|/M would be 1.15 T and the hardness 2.62, but no field, magnetic hardness or energy product is given as a value, since K's sign isn't settled.", "The dipolar part is summed over the spin density of the run without spin–orbit coupling. It leaves out each atom's field on itself, taking an atom to be all the points that lie nearest to it. With touching spheres as the atoms, it would be −0.0004 meV per magnetic atom, in place of −0.0005.", "In its projected form, r²SCAN sees the spin density only along the direction that is being tested, so a tilt of the spins away from that direction has no exchange field. Symmetry lets the spins cant when they lie along some of these directions. The projected form leaves out the energy of that canting, which can exceed the whole anisotropy, and reverse its sign.", "The finest k-mesh has 1,944 points. The directions' energies are summed on it by tetrahedra, which have no smearing but converge more slowly with the k-mesh. The density, the spin and orbital moments and the elements' shares have a Gaussian smearing of 0.1 eV. The PAW data and the cutoff, of 561 eV, are the defaults of the DFT code."]}, "run_times": {"this_property": ["r²SCAN single point (12 atoms, 243 k-points, spin-polarised): 67 s on 4 vCPUs (Intel Xeon).", "NumPy and SciPy, dipolar sum over the spin density: 13 s on 4 vCPUs (Intel Xeon).", "r²SCAN single point with force-theorem magnetic anisotropy, continued from the converged state (12 atoms, 243 k-points, 1,944-point k-mesh for the non-self-consistent bands, spin-polarised): 19 min on 4 vCPUs (Intel Xeon).", "Together these used 81 vCPU-minutes."]}}